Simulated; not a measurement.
{"formula": "MgPd", "space_group": "Pm-3m", "property": "phonon-limited electrical resistivity", "method": {"name": "An attempt at harmonic phonons and their coupling to the electrons by linear response in r²SCAN, without spin–orbit coupling, and then at the Boltzmann equation, whose result our own script scales to the converged plasma energy", "program": "dft", "known_error": "In our tests, several metals that have been made had an imaginary phonon in PBEsol, and of the 48 that didn't, three had one in r²SCAN."}, "notes": ["The DFT code relaxed the crystal again in r²SCAN, where its volume is the same. Linear response gave its harmonic phonons and their coupling to the electrons, on a mesh that stands for a supercell 18 Å wide. The electrons' smearing of 0.4 eV, with which the phonons were calculated, can hide a weak charge-density wave. For the sums over the Fermi surface, the phonons and their coupling were interpolated onto a much denser mesh."], "caution": "Some of these results are doubtful; see the notes after them.", "values": {"resistivity_300K_microohm_cm": null}, "structure": {"cell": {"a": 3.155}, "sites": [["Mg", "1a", 0, 0, 0], ["Pd", "1b", 0.5, 0.5, 0.5]], "relaxed_in": "r²SCAN", "starting_structure": "a measured one from the Crystallography Open Database"}, "ground_state": {"method": "r²SCAN", "program": "dft", "energy_above_hull_meV_per_atom": 0, "magnetic_order": "none"}, "notes_on_the_results": {"notes": ["No value is given. Its phonons are real at the calculated wavevectors but come out imaginary between them, as they do in a crystal that is nearly unstable, or on a mesh that is too coarse. One such is 1.0i meV, at q = (0.08, 0.08, 0) in the reciprocal axes of the cell that is given, which may be a real instability or the interpolation's fault. There were 6 runs, in which the phonons' mesh, the k-points and the Fermi surface's mesh stood for supercells of the following widths. At 13, 40 and 98 Å, some phonons came out imaginary between the calculated wavevectors, and λ was 0.20. At 16, 32 and 114 Å, the same happened. At 18, 36 and 116 Å, some phonons came out imaginary between the calculated wavevectors, and λ was 0.21. At 22, 44 and 109 Å, some phonons came out imaginary between the calculated wavevectors. At 27, 55 and 109 Å, the same happened. At 31, 31 and 116 Å, the same happened. No larger mesh was tried, by our limits on a calculation's memory and time. The last run that gave numbers is the one at 18, 36 and 116 Å.", "The run's numbers follow all the same. They may be far off.", "By the Boltzmann equation, phonons give a perfect crystal 4.04 μΩ cm at 300 K.", "Carriers, in r²SCAN: a plasma energy of 7.84 eV, 0.39 states per eV per atom at the Fermi level, and a root mean square speed of 0.98 × 10⁶ m/s.", "Scattering: λ = 0.21, and λ_tr = 0.23 with each collision counted by how much it turns the current. Half of λ_tr comes from phonons under 12.0 meV. The lifetime, by Drude's formula, is 19.7 fs.", "In μΩ cm, the resistivity is 1207 λ_tr over the square of the plasma energy in eV, times 0.97 for how fully 300 K excites the phonons, and times 0.92 for the rest: the current favours the states that scatter least, and the bands change within kT of the Fermi level. With only the temperature and the phonons' excitation changed, as in Ziman's formula, it rises by 0.354% per K at 300 K, and falls to 0.77 μΩ cm at 77 K, where that formula errs high. Half of the resistivity at 77 K comes from phonons under 10.4 meV.", "The mean free path, weighted by the current, is 24.8 nm. A square wire 8 nm wide along an edge of the cubic cell would have 11.9 μΩ cm, if its walls scatter every electron diffusely. Wires in other directions may differ: in our two tests on cubic metals, they gave up to 7% more in NiAl, and about twice as much in ReO₃.", "By Drude's formula, the resistivity is scaled from the plasma energy on the Fermi surface's mesh to the converged one. The mean free path isn't scaled, and its change with the mesh isn't given. With an eighth of the points on the mesh for the Fermi surface, the resistivity comes out 3% higher, and the wire's differs by 14%. The full mesh's density of states is within 3% of the converged one. These numbers are from the run at 18, 36 and 116 Å. The usual correction of the interpolated phonons, from the Fermi surface's mesh, couldn't be had, so they are interpolated plainly, which can put λ a fifth or more off."]}, "run_times": {"this_property": ["r²SCAN single point (2 atoms, 7×7×7 k-mesh): 4 s on 4 vCPUs (AMD EPYC).", "r²SCAN relaxation, 2 runs (2 atoms, 2 steps): 6 s (2,916 k-points) and 7 s (6,912 k-points) on 4 vCPUs (AMD EPYC).", "r²SCAN DFPT electron–phonon coupling with its ground state, Boltzmann resistivity and Eliashberg equations, 3 runs (2 atoms): from 4.4 min (1,458 k-points, 54-point q-mesh, 21,296-point fine k- and q-mesh) to 13 min (1,024 k-points, 128-point q-mesh, 35,152-point fine k- and q-mesh) on 16 vCPUs (AMD EPYC), summing to 27 min.", "r²SCAN DFPT electron–phonon coupling with its ground state, Boltzmann resistivity and Eliashberg equations, stopped early after an imaginary phonon (2 atoms, 2,048 k-points, 256-point q-mesh): 36 min on 16 vCPUs (AMD EPYC).", "r²SCAN DFPT electron–phonon coupling with its ground state, Boltzmann resistivity and Eliashberg equations, stopped early after an imaginary phonon, 2 runs (2 atoms): 56 min (686 k-points, 686-point q-mesh) and 61 min (4,000 k-points, 500-point q-mesh) on 60 vCPUs (Intel Xeon).", "Together these used 133 vCPU-hours."]}}